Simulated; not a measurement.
{"formula": "Cr3Si", "space_group": "Pm-3n", "property": "relaxed structure and ground state", "method": {"name": "revPBE+D3", "program": "dft", "in_general": "The crystal is relaxed with density functional theory in a plane-wave PAW code, using revPBE+D3, with spin. That is revPBE, a GGA functional, with the D3(BJ) correction for dispersion forces. DFT starts from a learned potential's guess (PET-MAD or PET-OMat) where that lies near the starting structure, and from the starting structure too where the guess goes far. A few collinear magnetic orders are tried wherever a moment survives, and the relaxation keeps the starting symmetry unless such an order lowers it. All this is at 0 K, for perfectly ordered crystals, without zero-point energy, spin–orbit coupling or a Hubbard U."}, "values": {"volume_Å3_per_atom": 10.99, "density_g_per_cm3": 6.95, "formation_energy_eV_per_atom": -0.455, "band_gap_eV": 0.0, "magnetic_order": "none"}, "structure": {"cell": {"a": 4.447}, "sites": [["Cr", "6c", 0.25, 0, 0.5], ["Si", "2a", 0, 0, 0]], "relaxed_in": "revPBE+D3", "starting_structure": "a measured one from the Crystallography Open Database", "before_relaxation": {"space_group": "Pm-3n", "cell": {"a": 4.555}, "sites": [["Cr", "6c", 0.25, 0, 0.5], ["Si", "2a", 0, 0, 0]]}}, "measured": ["Measured at an unlisted temperature: a = 4.555 Å (Arkiv foer Kemi, Mineralogi och Geologi, A 11, 1, 1933; COD 1010032). Cells that old were often given in kX units, and so may be 0.2% too short. The relaxed volume is 7.0% smaller."], "notes_on_the_results": {"notes": ["Relaxed Cr₃Si: space group Pm-3n, 8 atoms in the primitive cell, 10.99 Å³ per atom, 6.95 g/cm³", "Neighbours: Cr has 10 Cr (2 at 2.22 and 8 at 2.72 Å) and 4 Si at 2.49 Å. Si has 12 Cr at 2.49 Å [icosahedron]. The shortest Si–Si distance is 3.85 Å.", "Formation energy: −0.455 eV per atom, from antiferromagnetic bcc Cr (space group Im-3m) and Si (space group Fd-3m).", "Magnetism: no moments. No lower state came from starting with parallel or opposed spins.", "Band gap (revPBE+D3): none, so it is a metal. The density of states at the Fermi level, averaged over about 0.1 eV, is 0.64 per eV per atom."]}, "run_times": {"this_calculation": ["revPBE+D3 single point, 18 runs: from 2 s (8 atoms, 500 k-points, light settings) to 3.2 min (16 atoms, 250 k-points, spin-polarised, light settings) on 4 vCPUs, summing to 14 min.", "revPBE+D3 single point (16 atoms, 6×6×6 k-mesh, spin-polarised, light settings): 10 s on 16 vCPUs (AMD EPYC).", "revPBE+D3 relaxation (8 atoms, 500 k-points, 5 steps): 13 s on 4 vCPUs (Intel Xeon).", "revPBE+D3 single point with band energies, 2 runs (8 atoms, 500 k-points, bands at 118 k-points): 5 to 7 s each on 4 vCPUs (AMD EPYC).", "s-dftd3, D3 dispersion energies at several volumes (8 atoms): 1 s on 4 vCPUs (AMD EPYC).", "Together these used 61 vCPU-minutes."]}}